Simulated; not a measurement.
{"formula": "Ti8Rh3Pd", "space_group": "P4/mmm", "property": "optical response and colour of a metal", "method": {"name": "r²SCAN", "program": "dft", "known_error": "In our tests on 21 metals, its reflectance near 633 nm missed the measured one by 4 percentage points in the median, but by 19 to 28 in copper, TiN and AuAl₂, and in an earlier test by 38 in VN."}, "notes": ["The spectrum is that of independent particles, without local fields or spin–orbit coupling. The free electrons' damping isn't calculated, but taken as 0.1 eV. The transitions between bands are smeared by 0.1 eV, and their lifetimes, which would smooth peaks and dips, are left out.", "A reflectance is a flat surface's at normal incidence, and the colour is that of its mirror reflection in daylight. They and ε are means over polarisations. The film is free-standing and has that mean ε, and the sunlight is AM1.5G. The sphere is far smaller than the wavelength, and a value for a range is a mean over photon energy.", "The lowest plasmon is taken as the first energy at which ε₁ rises through zero with an ε₂ under 2, or under 5 if that zero is sharp. The strongest peak of energy loss can lie far higher. Over 8 eV ε₁ often grazes zero, so the plasmon can be many eV wide, and another zero could have counted. Its energy hasn't been tested against measurement."], "structure": {"cell": {"a": 3.055, "c": 19.778}, "sites": [["Ti", "2g", 0, 0, 0.1674], ["Ti", "2g", 0, 0, 0.3276], ["Ti", "2h", 0.5, 0.5, 0.08], ["Ti", "2h", 0.5, 0.5, 0.4157], ["Rh", "1a", 0, 0, 0], ["Rh", "2h", 0.5, 0.5, 0.2472], ["Pd", "1b", 0, 0, 0.5]], "relaxed_in": "r²SCAN", "starting_structure": "a guess, made by putting other elements into another crystal's structure, and relaxing or resizing it with learned potentials"}, "values": {"unscreened_plasma_energy_of_free_electrons_eV": 3.61, "least_unscreened_plasma_energy_over_polarisations_eV": 2.54, "polarisation_of_plasmon_and_onset": "across c", "lowest_plasmon_eV": 11.23, "interband_onset_eV": null, "reflectance_percent": {"450 nm": 55, "550 nm": 64, "633 nm": 61, "650 nm": 60}, "permittivity_at_633_nm": {"ε1": 3.1, "ε2": 35}, "interband_ε2": {"0.5 eV": 67, "0.75 eV": 58, "1 eV": 38, "1.25 eV": 35, "1.5 eV": 30, "2 eV": 35, "3 eV": 14, "5 eV": 10}, "colour_CIELAB": {"L*": 83, "a*": -3, "b*": 7, "C*": 7}, "sunlight_absorbed_by_an_opaque_piece_percent": 39, "daylight_through_a_10_nm_film_percent": 15, "width_of_hyperbolic_range_eV": 0.0, "absorption_of_a_small_sphere_in_water_um2_per_um3": {"400 to 700 nm": 13, "700 to 1350 nm": 3.9}, "mean_interband_ε2_from_800_to_2500_nm": 45}, "ground_state": {"method": "r²SCAN", "program": "dft", "energy_above_hull_meV_per_atom": 2, "magnetic_order": "none"}, "notes_on_the_results": {"notes": ["The free electrons' plasma energy is 3.61 eV (4.0 across c and 2.5 along c). The plasmon is given for light polarised across c, where the crystal conducts best. That polarisation's ε₁ first rises through zero at 1.05 eV, but with an ε₂ of 42 that is too damped to count as a plasmon. The lowest zero that is sharp, or has little loss, is the plasmon at 11.23 eV.", "Up to 8 eV, the mean ε₂ of the transitions between bands has a local peak of 19 at 4.0 eV. For light polarised across c, the ε₂ of the transitions between bands is already over 1 at 0.3 eV, the lowest energy that is looked at, so no onset is given. A clear window, in which it stays under 1 just above the plasmon, is looked for only where the plasmon lies under 5 eV.", "At 633 nm, depending on the polarisation, it reflects 62% across c and 59% along c, a contrast of 3 points.", "The absorption of a small sphere of it in water has no strong, clear peak between 0.5 and 5 eV, but rises to 44 μm² per μm³ by 5 eV. The sphere's plasmon needs ε₁ near −3.5 and a small ε₂.", "From 0.51 eV to 1.05 eV, ε₁ is negative for one polarisation and positive for another, and that is the widest of several such stretches. But to count as hyperbolic it has to be larger in size than ε₂ in both, and no such range is 0.05 eV wide. Within that stretch it comes nearest at 0.93 eV, where ε is −6.5 + 47i across c and 4.6 + 35i along c."]}, "run_times": {"this_property": ["r²SCAN single point with independent-particle optics (12 atoms, 392 k-points, 202 bands, k·p interpolation between the k-points): 2.8 min on 4 vCPUs (AMD EPYC)."]}}